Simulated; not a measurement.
{"formula": "CuAl5Se8", "space_group": "C2", "property": "second-order optical susceptibility", "method": {"name": "r²SCAN perturbation theory to third order, for the electrons at low frequency with the ions held", "program": "The DFT code, with our own scripts for the figures over directions", "known_error": "In our tests on 17 crystals with gaps over 1.5 eV in r²SCAN, a main entry was typically 15% from the one measured with infrared light and at worst 3 times it, in NaNO₂, and small entries were far rougher."}, "notes": ["The response has local fields but no excitons, and keeps r²SCAN's own gap, which is about 1.6 eV on its k-mesh, though a mesh can miss the band edges.", "d is half of χ⁽²⁾, in Voigt's notation with x, y and z along a, b and c. Symmetry, and Kleinman's at low frequency, gives the entries that aren't listed, and all change sign in the inverted crystal.", "A powder's d is Kurtz and Perry's root mean square over orientations, which ignores phase matching. The largest d is a size, without its sign.", "Copper's filled 3d levels lie too high in r²SCAN, which often makes the gap far too narrow, so the electrons' response may be several times too large.", "The remaining notes are on the crystal's structure and ground state.", "r²SCAN puts Cu's and Ag's filled d levels too high, so such a compound's gap is typically 0.6 to 1.1 eV too narrow, and can close."], "structure": {"cell": {"a": 7.825, "b": 10.919, "c": 7.829, "beta": 90.22}, "sites": [["Cu", "2a", 0, 0, 0], ["Al", "2a", 0, 0.5138, 0], ["Al", "2b", 0, 0.502, 0.5], ["Al", "2b", 0, 0.9884, 0.5], ["Al", "4c", 0.2379, 0.7514, 0.2439], ["Se", "4c", 0.0023, 0.3729, 0.2481], ["Se", "4c", 0.0131, 0.8698, 0.7503], ["Se", "4c", 0.2462, 0.1287, 0.4942], ["Se", "4c", 0.2479, 0.1322, 0.0074]], "relaxed_in": "r²SCAN", "starting_structure": "a guess, made by putting other elements into another crystal's structure, and relaxing or resizing it with learned potentials"}, "values": {"powder_d_pm_per_V": 8.22, "largest_d_with_pump_and_harmonic_polarised_alike_pm_per_V": 12.9, "light_polarised_for_that_d": "at θ = 83° from z and φ = 40° from x", "d_pm_per_V": {"d16": 9.66, "d23": -7.7, "d22": 5.47, "d14": 2.91}, "refractive_indices_for_light_polarised": {"at θ = 21° from z and φ = 180° from x": 2.423, "at θ = 69° from z and φ = 0° from x": 2.432, "along b": 2.435}, "miller_ratio_pm_per_V": 0.07}, "ground_state": {"method": "r²SCAN", "program": "dft", "energy_above_hull_meV_per_atom": 0, "magnetic_order": "none"}, "notes_on_the_results": {"notes": ["Miller's ratio is the powder's d over the cube of the mean linear susceptibility. The run bounds its own numerical error at 0.04 pm/V in an entry of d."]}, "run_times": {"this_property": ["r²SCAN DFPT Raman tensors and χ⁽²⁾ with their ground state (14 atoms, 48 k-points, 6×6×6 k-mesh for the density and further k-points of its own for the field's response): 7.5 min on 16 vCPUs (Intel Xeon)."]}}